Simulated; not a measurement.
{"material": "amorphous Ge₃₅As₂₄Te₂₈Se₁₃", "family": "infrared chalcogenide glasses", "design": {"base": "Ge", "second": "Se", "second_percent": 13, "third": "Te", "third_percent": 28, "fourth": "As", "fourth_percent": 24}, "nominal_atomic_percent": {"As": 24.0, "Ge": 35.0, "Se": 13.0, "Te": 28.0}, "method": "One cell of this glass, which learned potentials quenched from the melt and DFT then relaxed. One cell's values scatter about the glass's. The melts were cooled under a load, which was chosen to bring six trial glasses near their measured densities. So fast a quench leaves more disorder than a real glass has, and the composition may really crystallise or unmix. VASP then calculated the cells in r²SCAN+rVV10 at one k-point, without spin. A cell counts as relaxed if no force is over 0.15 eV/Å. A learned potential proposes how the ions follow a strain or a field, and directions in which it slides are pinned. That can leave one cell's modulus a fifth too high. The moduli are Voigt's averages, an upper bound. Neighbours are counted within 0.4 Å of the sum of their covalent radii but not across four-membered rings, and their means are over the atoms. The mean bond length averages each kind of bond's median. The formation energy is from the elements' crystals and molecules, whose runs had their own cutoff and k-meshes, with no correction. The electrons' responses are plain r²SCAN's. The spectrum is of independent electrons on a finer mesh, with the empty bands raised by HSE06's shift. Tauc's line is fitted where α is 100,000 to 400,000 per cm. The index is at 1550 nm, from that spectrum alone. The index leaves out the defects' absorption, below the Tauc gap or under 0.25 eV in r²SCAN. A nearly gapless cell's index can be a fifth from the others'.", "check_against_measurements": {"summary": "Against measurements on chalcogenide films and glasses, this method's mean error, and its root-mean-square error in a change, were: density 3% low and 4% (32 cases, and 1 with no value); Young's modulus 14% low and 20% (32 cases); index 7% high and 11% (18 cases); dielectric constant κ 4% high and 24% (8 cases, and 2 with no value); Tauc gap 22% low and 29% (27 cases). Over amorphous materials of all sorts, they were 1% high and 2% for 50 bond lengths, and 1% high and 13% for 53 coordination numbers. Between like materials the Tauc gap did no better than predicting no change. There were too few cases to judge dielectric constant κ. No formation energy or thermal conductivity was compared.", "properties": {"density": {"bar": "met", "least_change_taken_as_resolved": "10%"}, "Young's modulus": {"bar": "missed, with an error in a change of 20%, against a bar of 13% and 44% for predicting no change", "least_change_taken_as_resolved": "22%"}, "refractive index": {"bar": "missed, with an error in a change of 11%, against a bar of 3.5% and 22% for predicting no change", "least_change_taken_as_resolved": "13%"}, "mean bond length": {"bar": "missed, with an error in a change of 2.7% among films, against a bar of 2% and 22% for predicting no change", "least_change_taken_as_resolved": "4%"}, "mean coordination number": {"bar": "missed, with an error in a change of 13% (15% among films), against a bar of 10% and 69% for predicting no change", "least_change_taken_as_resolved": "17%"}}, "failed": {"Tauc gap, between like materials": "an error in a change of 29%, against a bar of 9% and 24% for predicting no change"}}, "atoms_in_the_cell": {"As": 24, "Ge": 35, "Se": 13, "Te": 28}, "density_g_per_cm3": 5.064, "youngs_modulus_gpa": 26.138, "mean_coordination": 2.94, "mean_bond_length_angstrom": 2.542, "formation_energy_ev_per_atom": 0.019, "static_dielectric_constant": 19.696, "refractive_index": 4.002, "tauc_gap_ev": 0.688, "bulk_modulus_gpa": 19.814, "shear_modulus_gpa": 10.209, "electronic_dielectric_constant": 12.725, "hse06_gap_between_levels_at_gamma_ev": 0.748, "failures": [], "structure_from_the_learned_potential": {"cubic_cell_side_angstrom": 14.255, "positions_angstrom": {"As": [[9.077, 3.958, 7.794], [3.472, 11.573, 13.427], [6.392, 6.204, 6.48], [1.316, 12.438, 1.644], [10.242, 4.702, 1.124], [0.644, 7.975, 9.565], [10.997, 2.422, 1.559], [6.035, 8.213, 7.873], [4.635, 7.186, 9.643], [2.562, 8.787, 0.881], [4.182, 12.75, 4.672], [3.449, 6.065, 12.317], [0.447, 13.875, 3.417], [1.278, 4.846, 12.076], [12.725, 7.57, 10.588], [5.293, 11.709, 0.815], [3.9, 13.875, 12.651], [6.318, 13.554, 12.251], [2.662, 8.387, 12.64], [5.943, 8.971, 3.605], [4.69, 9.826, 12.142], [8.875, 6.233, 6.723], [9.115, 7.407, 8.926], [9.655, 5.185, 9.883]], "Ge": [[11.101, 5.78, 3.156], [11.81, 5.462, 13.648], [9.206, 1.296, 0.343], [11.372, 12.943, 8.327], [4.963, 9.342, 1.378], [10.966, 9.545, 13.151], [1.725, 1.644, 2.929], [6.993, 1.421, 11.176], [12.118, 5.166, 10.035], [9.757, 2.428, 3.682], [0.971, 12.796, 9.184], [0.27, 8.097, 7.132], [1.718, 12.946, 5.363], [6.223, 5.653, 1.517], [5.449, 2.322, 9.4], [3.721, 12.879, 2.293], [10.741, 12.554, 4.917], [2.802, 6.544, 1.894], [2.862, 14.245, 10.401], [5.877, 12.535, 10.097], [6.672, 4.378, 8.225], [11.424, 8.166, 8.592], [9.25, 12.611, 12.086], [11.741, 10.52, 7.862], [12.54, 12.878, 0.111], [0.808, 5.35, 2.87], [13.054, 12.237, 11.924], [2.185, 2.676, 5.101], [2.337, 7.302, 5.827], [9.485, 9.979, 2.503], [8.925, 13.579, 8.299], [9.192, 0.077, 4.221], [6.01, 1.577, 4.044], [1.127, 5.61, 9.682], [4.091, 10.283, 4.603]], "Se": [[4.745, 14.155, 8.669], [7.616, 3.471, 3.635], [12.348, 7.182, 6.644], [11.029, 10.91, 11.112], [9.089, 1.013, 10.026], [0.677, 11.139, 11.008], [10.701, 0.161, 13.048], [4.131, 10.915, 10.027], [7.755, 11.594, 9.037], [7.613, 11.004, 3.607], [4.652, 6.533, 3.395], [12.252, 13.822, 6.275], [0.865, 4.695, 5.187]], "Te": [[14.234, 6.554, 13.65], [11.792, 11.195, 3.003], [7.62, 2.922, 13.235], [3.234, 2.61, 10.754], [7.996, 13.812, 1.922], [12.145, 3.483, 12.043], [3.269, 5.489, 8.158], [11.383, 3.961, 5.02], [1.475, 0.912, 6.855], [3.848, 4.731, 0.294], [13.237, 9.903, 14.235], [8.928, 10.754, 14.189], [1.748, 9.482, 3.877], [6.494, 5.569, 10.577], [13.249, 7.216, 2.946], [9.226, 7.549, 3.651], [6.531, 7.852, 14.246], [7.457, 0.141, 6.157], [4.626, 3.331, 5.463], [9.659, 10.631, 6.308], [13.799, 3.962, 8.474], [0.729, 14.207, 14.006], [12.957, 14.254, 9.998], [4.087, 1.222, 1.816], [0.366, 3.254, 1.402], [10.027, 7.148, 12.652], [14.065, 10.68, 6.698], [3.78, 9.393, 7.039]]}}, "structure_relaxed_by_dft": {"cubic_cell_side_angstrom": 14.312, "positions_angstrom": {"As": [[9.138, 4.128, 7.762], [3.489, 11.632, 13.538], [6.384, 6.2, 6.545], [1.38, 12.55, 1.689], [10.309, 4.745, 1.056], [0.642, 7.966, 9.537], [11.07, 2.468, 1.537], [5.966, 8.235, 7.89], [4.59, 7.203, 9.674], [2.597, 8.828, 0.954], [4.195, 12.825, 4.759], [3.426, 6.131, 12.368], [0.51, 13.966, 3.473], [1.285, 4.843, 12.13], [12.797, 7.635, 10.635], [5.34, 11.785, 0.84], [3.979, 13.934, 12.755], [6.346, 13.498, 12.299], [2.732, 8.496, 12.76], [5.926, 9.041, 3.697], [4.771, 9.912, 12.251], [8.829, 6.43, 6.895], [9.085, 7.474, 9.202], [9.716, 5.188, 9.951]], "Ge": [[11.172, 5.873, 3.074], [11.927, 5.554, 13.683], [9.249, 1.336, 0.344], [11.488, 12.927, 8.308], [4.979, 9.423, 1.458], [10.978, 9.652, 13.169], [1.784, 1.673, 2.972], [7.046, 1.303, 11.247], [12.176, 5.253, 10.081], [9.789, 2.442, 3.637], [1.051, 12.838, 9.241], [0.158, 7.946, 7.124], [1.72, 13.026, 5.481], [6.251, 5.733, 1.555], [5.54, 2.253, 9.459], [3.778, 12.944, 2.362], [10.792, 12.557, 4.882], [2.852, 6.571, 1.942], [2.882, 14.307, 10.521], [5.898, 12.512, 10.11], [6.715, 4.411, 8.337], [11.387, 8.2, 8.697], [9.321, 12.849, 12.038], [11.799, 10.499, 7.851], [12.718, 12.913, 0.054], [0.825, 5.38, 2.872], [13.114, 12.322, 11.905], [2.22, 2.721, 5.145], [2.296, 7.29, 5.799], [9.418, 10.022, 2.443], [8.961, 13.362, 8.179], [9.258, 0.067, 4.211], [6.04, 1.612, 4.093], [1.12, 5.606, 9.741], [4.052, 10.372, 4.655]], "Se": [[4.729, 14.199, 8.749], [7.619, 3.434, 3.446], [12.247, 7.068, 6.774], [11.06, 11.034, 11.121], [9.144, 0.587, 10.145], [0.699, 11.199, 11.067], [10.789, 0.23, 13.151], [4.118, 10.916, 10.11], [7.67, 11.468, 8.96], [7.586, 11.076, 3.582], [4.708, 6.552, 3.47], [12.332, 13.814, 6.214], [0.835, 4.691, 5.178]], "Te": [[0.05, 6.62, 13.664], [11.764, 11.188, 2.915], [7.657, 2.901, 13.22], [3.346, 2.626, 10.827], [8.023, 13.891, 1.909], [12.25, 3.561, 12.083], [3.234, 5.506, 8.155], [11.278, 4.091, 4.99], [1.481, 1.002, 6.915], [3.904, 4.802, 0.275], [13.259, 9.946, 14.26], [8.918, 10.812, 14.234], [1.714, 9.559, 3.91], [6.422, 5.613, 10.68], [13.336, 7.282, 2.967], [9.169, 7.571, 3.472], [6.581, 7.933, 0.053], [7.5, 0.2, 6.159], [4.677, 3.39, 5.507], [9.67, 10.688, 6.313], [13.818, 3.96, 8.524], [0.814, 14.249, 14.027], [13.057, 14.288, 10.0], [4.21, 1.231, 1.898], [0.415, 3.265, 1.4], [10.096, 7.222, 12.649], [14.106, 10.516, 6.665], [3.693, 9.396, 7.088]]}}, "run_times": ["melt and quench on a learned NEP in LAMMPS, and an anneal on PET-MAD-S 1.6, 6 runs (100 atoms): 743 to 1,207 s each on 4 vCPUs (AMD EPYC, Intel Xeon).", "r²SCAN+rVV10 relaxation in VASP, 6 runs (100 atoms): 544 to 1,119 s each on 16 vCPUs (AMD EPYC).", "r²SCAN response to a field in VASP, 4 runs (100 atoms): 2,649 to 3,803 s each on 16 vCPUs (AMD EPYC, Intel Xeon).", "r²SCAN+rVV10 force constants in VASP, 4 runs (100 atoms): 630 to 893 s each on 16 vCPUs (AMD EPYC, Intel Xeon).", "r²SCAN+rVV10 elastic constants in VASP, 6 runs (100 atoms): 703 to 1,506 s each on 16 vCPUs (AMD EPYC, Intel Xeon).", "HSE06 levels in VASP, 4 runs (100 atoms): 219 to 943 s each on 16 vCPUs (AMD EPYC, Intel Xeon).", "r²SCAN optical spectrum in VASP, 4 runs (100 atoms): 552 to 947 s each on 16 vCPUs (AMD EPYC, Intel Xeon)."]}